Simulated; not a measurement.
{"formula": "ZrSiS", "space_group": "P4/nmm", "property": "electron–phonon coupling and superconductivity", "method": {"name": "Harmonic phonons and their coupling to the electrons by linear response in r²SCAN, without spin–orbit coupling, and then the isotropic Eliashberg equations, with an assumed μ* of 0.13, the conventional value (arXiv:cond-mat/9604124), which we take at the phonons' root mean square energy", "program": "dft", "known_error": "In our tests on 39 superconductors it gave 0.3 to 5.5 times the measured transition temperature, and typically 1.3 times, on 20 its λ was typically 1.5 times the value inferred from experiment, and a few metals that hardly superconduct, or don't, got transitions of up to 12 K."}, "notes": ["The mesh of phonons stands for a supercell 13 Å wide. The electrons' smearing of 0.4 eV, with which the phonons were calculated, can hide a weak charge-density wave. For the sums over the Fermi surface, the phonons and their coupling were interpolated onto a much denser mesh.", "A transition temperature of zero means that none was found down to 0.1 K."], "values": {"electron_phonon_coupling_lambda": 0.11, "lambda_by_the_element_that_moves": {"Zr": 0.04, "Si": 0.04, "S": 0.03}, "three_lowest_branches_share_of_lambda_percent": 15, "most_strongly_coupled_share_of_the_zone_that_gives_half_of_lambda_percent": 32, "superconducting_temperature_K": 0.0, "superconducting_temperature_at_other_mu_star_K": {"0.10": 0, "0.16": 0}, "superconducting_temperature_anisotropic_K": 0.0, "sommerfeld_coefficient_with_phonon_enhancement_mJ_per_K2_per_mol_of_formula_units": 0.88, "states_of_both_spins_at_fermi_level_per_eV_per_atom": 0.11, "plasma_energy_eV": 2.5, "root_mean_square_fermi_speed_1e6_m_per_s": 0.61, "coupling_weighted_logarithmic_mean_phonon_energy_meV": 30, "coupling_weighted_root_mean_square_phonon_energy_meV": 33, "lambda_times_mean_square_phonon_energy_meV2": 120, "phonon_energy_below_which_half_of_lambda_lies_meV": 33, "highest_phonon_energy_meV": 49}, "measured": ["The measured resistivity is 15 μΩ cm, in the basal plane, with the current along [100], at 300 K, on a single crystal (Sankar et al., Scientific Reports, 2017).", "A measured resistivity includes scattering by defects, and in a magnet by spins.", "Measured: plasma energy 2.98 eV (in the basal plane, at 300 K, from a fit to optical conductivity, on a single crystal).", "Measured: plasma energy 1.08 eV (along c, 295 K, polarised reflectivity).", "Measured: plasma energy 1.08 eV (along c, by polarised reflectivity)."], "structure": {"origin_choice": 2, "cell": {"a": 3.549, "c": 8.146}, "sites": [["Zr", "2c", 0.25, 0.25, 0.2684], ["Si", "2a", 0.75, 0.25, 0], ["S", "2c", 0.25, 0.25, 0.6228]], "relaxed_in": "r²SCAN", "starting_structure": "a measured one from the Crystallography Open Database"}, "ground_state": {"method": "r²SCAN", "program": "dft", "energy_above_hull_meV_per_atom": 0, "magnetic_order": "none"}, "notes_on_the_results": {"notes": ["With an eighth of the points on the mesh for the Fermi surface, λ comes out 4% lower. The full mesh's density of states is within 3% of the converged one. The phonons' own mesh wasn't refined. At q = (0, 0, 0.5), q = (0.5, 0, 0.5) and q = (0.5, 0.5, 0.5) in the reciprocal axes of the cell that is given, where a distortion would double the primitive cell, the phonons are merely interpolated, so an instability there could be missed."]}, "run_times": {"this_property": ["r²SCAN single point, 2 runs (6 atoms): 6 s (100 k-points) and 11 s (800 k-points) on 4 vCPUs (AMD EPYC).", "r²SCAN relaxation (6 atoms, 384 k-points, 2 steps): 9 s on 4 vCPUs (AMD EPYC).", "r²SCAN DFPT electron–phonon coupling with its ground state, Boltzmann resistivity and Eliashberg equations (6 atoms, 432 k-points, 16-point q-mesh, 8,192-point fine k- and q-mesh): 22 min on 16 vCPUs (AMD EPYC).", "Together these used 5.9 vCPU-hours."]}}